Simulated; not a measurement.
{"material": "amorphous Si₆₀Al₂₉Zr₁₁ oxide", "family": "silicate glasses and oxynitrides", "design": {"base": "Si", "second": "Zr", "second_percent": 11, "third": "Al", "third_percent": 29, "fourth": null, "fourth_percent": 0, "nitrogen": 0}, "nominal_atomic_percent": {"Al": 10.16, "O": 64.97, "Si": 21.02, "Zr": 3.85}, "method": "One cell of this glass, which learned potentials quenched from the melt and DFT then relaxed. One cell's values scatter about the glass's. Springs kept the hot anions from pairing. So fast a quench leaves more disorder than a real glass has, and the composition may really crystallise or unmix. VASP then calculated the cells in r²SCAN+rVV10 at one k-point, without spin. A cell counts as relaxed if no force is over 0.15 eV/Å. A learned potential proposes how the ions follow a strain or a field, and directions in which it slides are pinned. That can leave one cell's modulus a fifth too high. The moduli are Voigt's averages, an upper bound. Neighbours are counted within 1.32 times the cation's usual distance to its three nearest anions, and their means are over the cations. The mean bond length averages each kind of bond's median. The formation energy is from the elements' crystals and molecules, whose runs had their own cutoff and k-meshes, with no correction. The electrons' responses are plain r²SCAN's. The spectrum is of independent electrons on a finer mesh, with the empty bands raised by HSE06's shift. Tauc's line is fitted where α is 30,000 to 200,000 per cm, and no gap is given where it ends well below the cells' lowest transitions. The index is at 633 nm, from ε∞ in a finite field, with that spectrum's dispersion.", "check_against_measurements": {"summary": "Against measurements on dense films and bulk glasses of oxides and oxynitrides, this method's mean error, and its root-mean-square error in a change, were: density 1% low and 5% (45 cases); Young's modulus 18% low and 21% (29 cases); index 1% high and 3% (34 cases); dielectric constant κ 3% low and 37% (76 cases); Tauc gap 13% low and 23% (31 cases, and 1 with no value). Over amorphous materials of all sorts, they were 1% high and 2% for 50 bond lengths, and 1% high and 13% for 53 coordination numbers. No formation energy or thermal conductivity was compared.", "properties": {"density": {"bar": "met", "least_change_taken_as_resolved": "12%"}, "Young's modulus": {"bar": "missed, with an error in a change of 21% (23% among films), against a bar of 11% and 64% for predicting no change", "least_change_taken_as_resolved": "26%"}, "refractive index": {"bar": "missed, with an error in a change of 4.1% among films, against a bar of 3.5% and 19% for predicting no change", "least_change_taken_as_resolved": "7%"}, "dielectric constant κ": {"bar": "missed, with an error in a change of 37% (45% among films), against a bar of 15% and 90% for predicting no change", "least_change_taken_as_resolved": "57%"}, "Tauc gap": {"bar": "missed, with an error in a change of 23%, against a bar of 9% and 39% for predicting no change", "least_change_taken_as_resolved": "26%"}, "mean bond length": {"bar": "missed, with an error in a change of 2.7% among films, against a bar of 2% and 22% for predicting no change", "least_change_taken_as_resolved": "4%"}, "mean coordination number": {"bar": "missed, with an error in a change of 13% (15% among films), against a bar of 10% and 69% for predicting no change", "least_change_taken_as_resolved": "17%"}}}, "atoms_in_the_cell": {"Al": 10, "O": 65, "Si": 21, "Zr": 4}, "density_g_per_cm3": 2.862, "youngs_modulus_gpa": 94.331, "mean_coordination": 4.2, "mean_bond_length_angstrom": 1.746, "formation_energy_ev_per_atom": -3.071, "static_dielectric_constant": 6.202, "refractive_index": 1.616, "tauc_gap_ev": 5.96, "bulk_modulus_gpa": 63.867, "shear_modulus_gpa": 37.617, "electronic_dielectric_constant": 2.57, "hse06_gap_between_levels_at_gamma_ev": 5.187, "failures": [], "structure_from_the_learned_potential": {"cubic_cell_side_angstrom": 10.97, "positions_angstrom": {"Al": [[10.914, 5.195, 1.465], [6.918, 8.165, 7.225], [8.437, 5.65, 7.058], [0.868, 4.085, 7.501], [0.518, 1.18, 9.123], [4.373, 5.352, 5.27], [9.535, 7.942, 0.21], [3.189, 10.646, 10.144], [1.617, 9.601, 7.635], [1.575, 1.45, 6.48]], "O": [[7.467, 0.347, 10.545], [6.958, 10.818, 5.803], [9.085, 4.04, 6.956], [3.688, 8.453, 4.048], [5.386, 7.298, 2.029], [10.157, 0.49, 9.928], [10.871, 7.423, 10.261], [2.43, 7.173, 9.081], [5.895, 1.983, 1.094], [0.582, 5.496, 8.445], [3.375, 4.803, 3.929], [7.818, 3.161, 2.479], [2.176, 2.816, 7.495], [2.692, 3.628, 1.474], [3.504, 5.971, 0.896], [4.902, 1.551, 4.808], [7.749, 6.833, 3.098], [5.359, 8.903, 6.664], [4.713, 0.665, 10.166], [3.074, 9.672, 0.622], [6.822, 2.416, 6.328], [3.949, 10.912, 3.299], [0.983, 4.756, 3.087], [3.807, 6.375, 6.59], [1.562, 6.798, 4.715], [8.049, 7.358, 10.518], [8.914, 1.26, 7.214], [3.038, 9.678, 8.68], [9.642, 8.557, 3.556], [5.725, 10.279, 1.214], [0.343, 8.367, 8.041], [7.445, 5.362, 8.849], [5.599, 3.335, 9.165], [9.917, 3.885, 1.06], [5.574, 4.567, 1.909], [7.189, 6.655, 6.468], [5.715, 6.098, 10.685], [4.723, 3.906, 6.133], [2.503, 2.344, 3.614], [10.349, 2.579, 3.176], [8.471, 8.879, 7.649], [9.304, 9.605, 0.601], [10.805, 2.722, 8.365], [6.012, 7.658, 8.734], [7.282, 4.023, 0.119], [4.529, 1.54, 7.362], [0.193, 1.915, 5.58], [9.965, 6.756, 1.687], [10.517, 0.042, 3.811], [8.24, 2.845, 9.112], [2.477, 8.714, 6.365], [3.057, 4.092, 9.889], [9.788, 6.742, 6.869], [6.195, 8.9, 3.802], [0.777, 4.556, 5.81], [8.629, 1.499, 4.674], [0.963, 0.243, 7.644], [5.578, 6.244, 4.423], [9.187, 1.26, 1.249], [1.247, 9.197, 4.011], [10.415, 9.289, 5.908], [2.173, 1.136, 9.84], [2.662, 0.515, 5.475], [10.048, 5.969, 4.169], [1.126, 5.365, 0.262]], "Si": [[7.826, 1.192, 6.014], [6.254, 7.286, 3.497], [9.326, 7.036, 3.19], [5.221, 2.427, 6.209], [9.047, 0.137, 0.074], [2.47, 3.875, 3.047], [2.586, 4.756, 0.284], [7.061, 3.835, 9.516], [0.829, 6.94, 9.07], [0.597, 5.516, 4.585], [3.402, 1.167, 4.207], [10.673, 9.525, 4.321], [6.01, 0.577, 0.247], [6.866, 6.69, 9.746], [9.226, 2.718, 7.863], [6.615, 3.395, 1.44], [10.214, 1.525, 4.374], [9.878, 8.311, 7.11], [2.284, 8.238, 4.796], [9.309, 2.705, 1.942], [5.073, 5.919, 1.167]], "Zr": [[5.278, 10.09, 5.098], [3.925, 7.734, 7.878], [3.775, 2.437, 9.0], [4.262, 9.302, 2.067]]}}, "structure_relaxed_by_dft": {"cubic_cell_side_angstrom": 10.952, "positions_angstrom": {"Al": [[10.889, 5.202, 1.449], [6.91, 8.197, 7.226], [8.424, 5.662, 7.043], [0.888, 4.074, 7.475], [0.522, 1.189, 9.109], [4.351, 5.333, 5.273], [9.513, 7.931, 0.223], [3.18, 10.641, 10.128], [1.628, 9.589, 7.625], [1.582, 1.439, 6.466]], "O": [[7.442, 0.344, 10.514], [6.942, 10.786, 5.812], [9.054, 4.047, 6.935], [3.695, 8.428, 4.046], [5.384, 7.281, 2.039], [10.137, 0.52, 9.918], [10.821, 7.396, 10.228], [2.43, 7.184, 9.102], [5.883, 1.969, 1.111], [0.614, 5.485, 8.415], [3.361, 4.769, 3.936], [7.796, 3.176, 2.502], [2.191, 2.805, 7.467], [2.691, 3.621, 1.46], [3.479, 5.979, 0.911], [4.88, 1.555, 4.778], [7.734, 6.799, 3.093], [5.337, 8.899, 6.666], [4.701, 0.675, 10.153], [3.045, 9.653, 0.61], [6.813, 2.407, 6.29], [3.931, 10.879, 3.276], [0.977, 4.762, 3.06], [3.794, 6.355, 6.596], [1.583, 6.764, 4.723], [8.02, 7.334, 10.543], [8.904, 1.265, 7.205], [3.05, 9.678, 8.663], [9.604, 8.553, 3.56], [5.702, 10.247, 1.215], [0.357, 8.365, 8.035], [7.431, 5.362, 8.837], [5.611, 3.318, 9.119], [9.882, 3.898, 1.055], [5.538, 4.551, 1.912], [7.191, 6.689, 6.458], [5.685, 6.077, 10.666], [4.695, 3.889, 6.142], [2.467, 2.324, 3.592], [10.336, 2.589, 3.169], [8.474, 8.892, 7.654], [9.292, 9.6, 0.598], [10.806, 2.728, 8.339], [6.013, 7.664, 8.731], [7.259, 4.011, 0.128], [4.534, 1.503, 7.339], [0.197, 1.897, 5.574], [9.956, 6.761, 1.687], [10.546, 0.047, 3.776], [8.261, 2.85, 9.114], [2.475, 8.7, 6.355], [3.086, 4.1, 9.864], [9.788, 6.745, 6.859], [6.2, 8.873, 3.824], [0.772, 4.521, 5.785], [8.626, 1.454, 4.656], [0.968, 0.246, 7.639], [5.559, 6.209, 4.423], [9.136, 1.272, 1.255], [1.246, 9.14, 3.97], [10.424, 9.291, 5.896], [2.171, 1.15, 9.825], [2.66, 0.497, 5.459], [10.034, 5.967, 4.167], [1.118, 5.35, 0.243]], "Si": [[7.818, 1.177, 6.002], [6.246, 7.263, 3.514], [9.307, 7.028, 3.188], [5.212, 2.411, 6.189], [9.022, 0.151, 0.074], [2.453, 3.862, 3.033], [2.583, 4.756, 0.272], [7.064, 3.828, 9.5], [0.83, 6.931, 9.055], [0.599, 5.5, 4.574], [3.383, 1.154, 4.178], [10.666, 9.51, 4.3], [5.992, 0.569, 0.254], [6.847, 6.677, 9.743], [9.222, 2.728, 7.843], [6.594, 3.388, 1.454], [10.211, 1.518, 4.356], [9.877, 8.318, 7.103], [2.288, 8.21, 4.791], [9.28, 2.718, 1.945], [5.052, 5.909, 1.174]], "Zr": [[5.256, 10.075, 5.094], [3.928, 7.72, 7.882], [3.784, 2.433, 8.97], [4.231, 9.262, 2.052]]}}, "run_times": ["melt and quench on the learned potential PET-MAD-S 1.6 (with VASP's single points, to correct its pressure), 6 runs (97 to 100 atoms): 4,078 to 9,006 s each on 4 vCPUs (AMD EPYC, Intel Xeon).", "r²SCAN+rVV10 relaxation in VASP, 6 runs (97 to 100 atoms): 207 to 566 s each on 16 vCPUs (AMD EPYC, Intel Xeon).", "r²SCAN response to a field in VASP, 4 runs (100 atoms): 680 to 2,068 s each on 16 vCPUs (AMD EPYC, Intel Xeon).", "r²SCAN+rVV10 force constants in VASP, 4 runs (100 atoms): 500 to 614 s each on 16 vCPUs (AMD EPYC).", "r²SCAN+rVV10 elastic constants in VASP, 6 runs (97 to 100 atoms): 611 to 1,380 s each on 16 vCPUs (AMD EPYC, Intel Xeon).", "HSE06 levels in VASP, 4 runs (100 atoms): 140 to 184 s each on 16 vCPUs (AMD EPYC, Intel Xeon).", "r²SCAN optical spectrum in VASP, 4 runs (100 atoms): 410 to 607 s each on 16 vCPUs (AMD EPYC)."]}